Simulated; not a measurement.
{"formula": "Pu2CuSi2", "space_group": "C2/m", "property": "electric field gradients and quadrupole couplings", "method": {"name": "r²SCAN", "program": "dft", "known_error": "In our tests on 74 crystals, none a known magnet or with a U, 83 quadrupole couplings lay typically 10% from the measured ones, but small ones can be far off, and in four salts with nearly degenerate d orbitals Fe's Mössbauer splittings were mostly 1.6 to 3 times too large."}, "notes": ["The gradients are for atoms at rest. Vzz is the tensor's principal value of largest size. A coupling is the size of eQVzz/h, for the isotope's tabulated quadrupole moment Q (Stone, IAEA, INDC(NDS)-0833, 2021). A site's number counts its element's sites in the structure's order.", "Spin–orbit coupling is left out, which can move the gradients at and beside Pu. In our tests it moved some heavy elements' by next to nothing, and Bi's in Bi₂Se₃ by over half.", "The gradients are those of the magnetic state, whose order, uneven filling of the orbitals or slight distortion can give a site a gradient or an asymmetry that the structure's symmetry forbids. Where it makes a site's atoms differ, the largest is given. An NQR line leaves out the hyperfine field of that order, which would split it.", "The remaining notes are on the crystal's structure and ground state.", "A partly filled 5f shell has several states in r²SCAN, and a calculation can end in one that is up to 0.1 eV per atom above the lowest, with another gap and another ranking of the magnetic orders. In our tests, r²SCAN's volumes for metals with moments on plutonium ran from 6% too small to 10% too large.", "The ground state's moments on plutonium are the spins alone, without the orbital moments that spin–orbit coupling brings. The real moments on plutonium, and their order, may be quite different, and in many such metals they vanish.", "DFT can miss strong correlation in the 5f bands of plutonium, so the real states at the Fermi level may be quite different.", "r²SCAN can give a metal moments that are too large, or that the real one lacks, and can choose the wrong order."], "caution": "Some of these results are doubtful; see the notes after them.", "structure": {"cell": {"a": 10.4, "b": 4.264, "c": 10.092, "beta": 118.89}, "sites": [["Pu", "4i", -0.0007, 0, 0.1748], ["Pu", "4i", 0.1885, 0, 0.5919], ["Cu", "4i", 0.2761, 0, 0.1369], ["Si", "4i", 0.3593, 0, 0.9374], ["Si", "4i", 0.4995, 0, 0.6208]], "relaxed_in": "r²SCAN", "starting_structure": "a calculated one from the Alexandria database"}, "values": {"sites": {"Pu1": {"Vzz_1e21_V_per_m2": null}, "Pu2": {"Vzz_1e21_V_per_m2": null}, "Cu": {"Vzz_1e21_V_per_m2": -0.97, "asymmetry": 0.47, "Vzz_axis": "at 43° to its shortest bond (to Si)", "isotope": "63Cu", "quadrupole_coupling_size_MHz": 5.18, "highest_NQR_line_MHz": 2.69}, "Si1": {"Vzz_1e21_V_per_m2": 3.87, "asymmetry": 0.0}, "Si2": {"Vzz_1e21_V_per_m2": 3.22, "asymmetry": 0.8}}}, "ground_state": {"method": "r²SCAN", "program": "dft", "energy_above_hull_meV_per_atom": 8, "magnetic_order": "ferromagnetic"}, "notes_on_the_results": {"notes": ["In 10²¹ V/m², Vzz comes out as +19.4 (asymmetry 0.74) at Pu1 and +5.55 (asymmetry 0.99) at Pu2. That isn't given as a value, since the f shell may be partly filled, and this calculation can't be relied on for which of its orbitals are filled.", "By Löwdin's projections, Cu's d orbitals hold 9.65 electrons, and dxy + dx²−y² − (dxz + dyz)/2 − dz² is +0.03, with z along the axis of Vzz. These counts move charge from anions to cations, so they compare only between sites with like neighbours, and to about 0.03 electron. A positive imbalance makes Vzz more positive, but uneven p orbitals, which aren't counted, often outweigh it.", "At Si1 and Si2, a coarser mesh of k-points may change the gradient by up to a quarter, or by 0.04 × 10²¹ V/m² where it is small.", "Where the asymmetry is near 1, Vzz's sign and axis say little.", "The remaining notes are on the crystal's structure and ground state.", "Spin–orbit coupling takes the ground state's density of states at the Fermi level from 0.69 to 0.83 per eV per atom."]}, "run_times": {"this_property": ["r²SCAN single point with electric field gradients, 2 runs (10 atoms, spin-polarised): 3.6 min (1,024 k-points) and 9.7 min (2,304 k-points) on 16 vCPUs (Intel Xeon).", "r²SCAN single point (10 atoms, 512 k-points, spin-polarised): 2.2 min on 16 vCPUs (Intel Xeon).", "Together these used 4.1 vCPU-hours."]}}